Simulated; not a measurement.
{"formula": "Fe2Co", "space_group": "C2/m", "property": "Bader charges", "method": {"name": "r²SCAN, with Bader's analysis of the density", "program": "our DFT code", "known_error": "In our tests on over 100 crystals, our DFT code's and VASP's mean charges of an element differed by 0.01 e in the median, and by about 0.3 e at most, in perchlorates, where our DFT code's match a calculation with all the electrons."}, "notes": ["Sites are numbered by element in the order of the structure's list, and are given only where an element's atoms differ by 0.05 e or more.", "A Bader charge is not an oxidation state: in a salt it's usually smaller, and in an alloy it also counts how the atoms share the space.", "Our own script averages the atoms' charges, and gives any maximum of the density on a bond between two like atoms of a non-metal or metalloid to those atoms.", "Electrons between the atoms, as in an electride, count as an atom's unless the density has a maximum there.", "The remaining notes are on the crystal's structure and ground state.", "r²SCAN puts the magnetic metals Cr, Fe and Co too low in energy beside many of their compounds, so one that has been made can seem unstable, most of all where that element is among its competing phases.", "r²SCAN can give a metal moments that are too large, or that the real one lacks, and can choose the wrong order."], "caution": "The crystal's structure or ground state is in some doubt; see the notes after the results.", "values": {"mean_charges_e": {"Fe": 0.1, "Co": -0.19}, "charges_of_unlike_sites_e": {"Fe1": 0.13, "Fe2": 0.06}, "mean_basin_volumes_Å3": {"Fe": 11.4, "Co": 11.7}}, "structure": {"cell": {"a": 8.969, "b": 2.834, "c": 5.709, "beta": 108.42}, "sites": [["Fe", "4i", 0.0012, 0, 0.2455], ["Fe", "4i", 0.3313, 0, 0.4124], ["Co", "4i", 0.3325, 0, 0.9175]], "relaxed_in": "r²SCAN", "starting_structure": "a calculated one from the Alexandria database"}, "ground_state": {"method": "r²SCAN", "program": "our DFT code", "energy_above_hull_meV_per_atom": 32, "magnetic_order": "ferromagnetic"}, "notes_on_the_results": {"notes": ["The remaining notes are on the crystal's structure and ground state.", "Another structure of this formula, one from Alexandria in space group Cmmm, lies 30 meV per atom below the crystal."]}, "run_times": {"this_property": ["Our DFT code, r²SCAN single point with Bader charges (6 atoms, 1,152 k-points, spin-polarised): 75 s on 16 vCPUs (Intel Xeon)."]}}